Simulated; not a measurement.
{"formula": "Tl2InCrBr6", "space_group": "P2_1/c", "property": "altermagnetism and spin splitting", "method": {"name": "r²SCAN+U+rVV10 (U = 1 eV on Cr)", "program": "dft", "known_error": "Its classing of a given order agreed with a second analysis for all 137 antiferromagnets in our tests, so it is as sure as the calculated order and structure."}, "notes": ["These values belong to the calculated collinear order, which may well not be the real one, and another order would have others.", "The values leave out spin–orbit coupling.", "The remaining notes are on the crystal's structure and ground state.", "In our tests on five chlorides and bromides, the gap in r²SCAN with a U was up to 1.5 eV too narrow.", "r²SCAN+U+rVV10 can choose the wrong magnetic order, or give one to a crystal that really has none."], "structure": {"cell": {"a": 7.125, "b": 8.075, "c": 12.756, "beta": 122.26}, "sites": [["Tl", "4e", 0.2112, 0.089, 0.7534], ["In", "2a", 0, 0, 0], ["Cr", "2d", 0.5, 0, 0.5], ["Br", "4e", 0.1613, 0.1598, 0.4611], ["Br", "4e", 0.2955, 0.7247, 0.4558], ["Br", "4e", 0.3685, 0.0213, 0.2721]], "relaxed_in": "r²SCAN+U+rVV10 (U = 1 eV on Cr)", "starting_structure": "a calculated one from the Alexandria database"}, "values": {"is_altermagnet": false, "largest_spin_moment_within_a_sphere_μB": 3.07, "best_other_order_less_best_altermagnet_meV_per_magnetic_atom": -3.5}, "ground_state": {"method": "r²SCAN+U+rVV10", "program": "dft", "energy_above_hull_meV_per_atom": 49, "magnetic_order": "antiferromagnetic"}, "notes_on_the_results": {"notes": ["In the calculated order, spins are parallel out to 7.12 Å, and opposed in half of the Cr–Cr pairs at 7.55 Å and in half at 7.70 Å. The real crystal's pattern can be another.", "It isn't an altermagnet, since a translation takes one spin's atoms to the other's, which makes the two spins' bands the same at every k-point. Of the orders that were searched, the best altermagnet lies 3.5 meV per Cr higher. That compares the best order of each sort on the structure and k-points of the search's rougher runs, and so leaves out what each gains by relaxing."]}}